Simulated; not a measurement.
{"formula": "BaEr2ZnO5", "space_group": "Pnma", "property": "relaxed structure and ground state", "method": {"name": "PBEsol", "program": "our DFT code", "in_general": "The crystal is relaxed with density functional theory in our DFT code, a plane-wave PAW code, using PBEsol, a GGA functional, with spin. DFT starts from a learned potential's guess (PET-MAD or PET-OMat) where that lies near the starting structure, and from the starting structure too where the guess goes far. A few collinear magnetic orders are tried wherever a moment survives, and the relaxation keeps the starting symmetry unless such an order lowers it. All this is at 0 K, for perfectly ordered crystals, without zero-point energy, spin–orbit coupling, a Hubbard U or long-range dispersion forces.", "caveats": ["Holding 4f in the core can leave false steps in formation energy against La and Lu, which keep it in the valence. We haven't measured them in PBEsol. A frozen 4f shell overstates the lanthanides' contraction. In our r²SCAN tests against measured cells, insulators' volumes were typically 2% too large with Pr or Nd and 1 to 2% too small with Dy to Tm, against 0.5% too large with Y, La or Lu.", "Our PAW files hold the 4f electrons of Er in the core, as those of a trivalent ion, so its 4f moments and levels are left out unless a method treats that shell by name."]}, "notes": ["Er is calculated as trivalent, with its 4f electrons held in the core, so their moment and levels are left out. Its PAW file is pslibrary's, regenerated by Quantum ESPRESSO 7.5's atomic code with an added f projector that was set by agreement with VASP.", "Holding 4f in the core can leave false steps in formation energy against La and Lu, which keep it in the valence. We haven't measured them in PBEsol. A frozen 4f shell overstates the lanthanides' contraction. In our r²SCAN tests against measured cells, insulators' volumes were typically 2% too large with Pr or Nd and 1 to 2% too small with Dy to Tm, against 0.5% too large with Y, La or Lu."], "values": {"volume_Å3_per_atom": 13.23, "density_g_per_cm3": 8.61, "formation_energy_eV_per_atom": -3.01, "band_gap_eV": 3.07, "least_direct_gap_eV": 3.07, "magnetic_order_without_4f_moments": "none"}, "structure": {"cell": {"a": 12.151, "b": 5.63, "c": 6.964}, "sites": [["Ba", "4c", 0.1007, 0.25, 0.0777], ["Er", "4c", 0.2078, 0.25, 0.6206], ["Er", "4c", 0.4254, 0.25, 0.9013], ["Zn", "4c", 0.3493, 0.25, 0.3091], ["O", "4c", 0.3992, 0.25, 0.5775], ["O", "8d", 0.0654, 0.5009, 0.6647], ["O", "8d", 0.2243, -0.0002, 0.3605]], "relaxed_in": "PBEsol", "starting_structure": "a measured one from the Crystallography Open Database", "before_relaxation": {"space_group": "Pnma", "cell": {"a": 12.298, "b": 5.694, "c": 7.045}, "sites": [["Ba", "4c", 0.1011, 0.25, 0.0761], ["Er", "4c", 0.2076, 0.25, 0.6205], ["Er", "4c", 0.4256, 0.25, 0.9001], ["Zn", "4c", 0.3507, 0.25, 0.3073], ["O", "4c", 0.4003, 0.25, 0.5776], ["O", "8d", 0.0688, 0.505, 0.6744], ["O", "8d", 0.225, 0.003, 0.3607]]}}, "measured": ["Measured at an unlisted temperature: a = 12.298 Å, b = 5.694 Å and c = 7.045 Å (Kaduk et al., Journal of Research of the National Institute of Standards and Technology, 1999; COD 1521352). The relaxed volume is 3.4% smaller. In the measured cell, the relaxed fractional coordinates put every atom within 0.09 Å of its measured place."], "notes_on_the_results": {"notes": ["Relaxed BaEr₂ZnO₅: space group Pnma, 36 atoms in the primitive cell, 13.23 Å³ per atom, 8.61 g/cm³", "Neighbours: Ba has 11 O at 2.68 to 3.23 Å and 1 Zn at 3.16 Å. Er1 and Er2 have 7 O at 2.25 to 2.34 Å and 1 Zn at 2.77 to 2.99 Å. Zn has 5 O (1 at 1.97, 2 at 2.01 and 2 at 2.10 Å) and 2 Er at 2.77 and 2.99 Å [ZnO₅ square pyramid]. O1 has 1 Zn at 1.97 Å, 2 Er at 2.28 and 2.34 Å and 3 Ba (1 at 2.68 and 2 at 2.81 Å). O2 and O3 have 1 Zn at 2.01 to 2.10 Å, 3 Er at 2.25 to 2.33 Å and 2 Ba at 2.85 to 3.23 Å. The shortest Er–Er distance is 3.29 Å, Ba–Er 3.44 Å and Ba–Ba 3.88 Å.", "Formation energy: −3.010 eV per atom, from bcc Ba (space group Im-3m), hcp Er (space group P6_3/mmc), hcp Zn (space group P6_3/mmc) and O₂ molecules.", "Magnetism: no moments survive from a start with parallel spins. Er's 4f moment is left out, since its 4f electrons are held in the core.", "Band gap (PBEsol): 3.07 eV, direct, at Γ."]}, "run_times": {"this_calculation": ["The learned potential PET-OMat, first guess at the structure, which DFT may not use (36 atoms): 7 s on 4 vCPUs (Intel Xeon).", "Our DFT code, PBEsol single point, 2 runs (36 atoms): 54 s (80 k-points) and 83 s (24 k-points, spin-polarised) on 4 vCPUs (Intel Xeon).", "Our DFT code, PBEsol relaxation (36 atoms, 24 k-points, 8 steps): 74 s on 16 vCPUs (AMD EPYC).", "Our DFT code, PBEsol single point with band energies (36 atoms, 24 k-points, bands at 60 k-points): 23 s on 16 vCPUs (AMD EPYC).", "Our DFT code, PBEsol single point with band energies (36 atoms, 24 k-points, bands at 4 k-points): 52 s on 4 vCPUs (Intel Xeon).", "Together these used 39 vCPU-minutes."]}}